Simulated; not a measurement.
{"formula": "Ca3SiO5", "space_group": "R3m", "property": "Seebeck coefficient against doping and temperature", "of": {"carriers": "holes"}, "method": {"name": "Boltzmann equation at a constant relaxation time, on HSE06's bands with spin–orbit coupling, as our own script fitted them to its levels and r²SCAN's", "program": "The DFT code and BoltzTraP2 26.3.1", "known_error": "In our only tests with gaps over 1 eV in r²SCAN, on three oxides and TiCoSb, whose gaps reach 2.2 eV, it fell short of all 14 measured coefficients, typically by a third. Our checks add no k-points between the lines that a note describes, so a value can occasionally be off by several times what they show, above all where many bands cross near an edge, as in a supercell."}, "notes": ["Each mass is that of one parabolic band with as many holes and the same conductivity or Seebeck coefficient.", "The values without an axis are for grains of all orientations side by side.", "While one sign of carrier conducts, the coefficient depends on how the relaxation time changes with energy, and not on its length. The second set of values has scattering in proportion to the density of states, which in doped crystals missed measurements by more, nearly always falling short, and sometimes had the wrong sign.", "The highest power factor is sought among the dopings of 10¹⁷ to 10²¹ per cm³ that give the coefficient the carriers' own sign, and leave the Fermi level within 0.5 eV of the gap.", "Doping only moves the Fermi level in the static crystal's bands, which is crude at 10²¹ per cm³. Phonon drag and polarons are left out, and whether the crystal can be so doped or so heated isn't calculated.", "The remaining notes are on the crystal's structure and ground state.", "The gap in r²SCAN is typically 20 to 30% too narrow, by our tests."], "structure": {"cell": {"a": 7.118, "c": 25.142}, "sites": [["Ca", "9b", 0.1505, 0.8495, 0], ["Ca", "9b", 0.1663, 0.8337, 0.7769], ["Ca", "9b", 0.1828, 0.8172, 0.5547], ["Si", "3a", 0, 0, 0.2239], ["Si", "3a", 0, 0, 0.4379], ["Si", "3a", 0, 0, 0.6587], ["O", "3a", 0, 0, 0.059], ["O", "3a", 0, 0, 0.1595], ["O", "3a", 0, 0, 0.3721], ["O", "3a", 0, 0, 0.5928], ["O", "3a", 0, 0, 0.8294], ["O", "3a", 0, 0, 0.945], ["O", "9b", 0.1239, 0.8761, 0.6815], ["O", "9b", 0.125, 0.875, 0.4599], ["O", "9b", 0.208, 0.792, 0.9109]], "relaxed_in": "r²SCAN", "starting_structure": "a calculated one from the Materials Project"}, "values": {"net_doping_per_cm3": [1e+18, 1e+19, 1e+20, 1e+21], "seebeck_coefficient_microvolt_per_K": {"300 K": [694, 496, 299, 109], "600 K": [735, 537, 338, 132], "900 K": [744, 546, 346, 136]}, "seebeck_coefficient_with_scattering_by_density_of_states_microvolt_per_K": {"300 K": [649, 451, 257, 93], "600 K": [731, 533, 335, 144], "900 K": [755, 556, 358, 156]}, "seebeck_coefficient_by_axis_microvolt_per_K": {"a": {"300 K": [704, 506, 308, 117], "600 K": [742, 543, 344, 138], "900 K": [750, 552, 352, 143]}, "c": {"300 K": [692, 494, 297, 107], "600 K": [734, 535, 336, 130], "900 K": [743, 544, 345, 135]}}, "conductivity_over_relaxation_time_1e18_per_ohm_m_s": {"300 K": [0.0073, 0.072, 0.71, 5.8], "600 K": [0.0049, 0.049, 0.48, 4.1], "900 K": [0.0036, 0.036, 0.36, 3.1]}, "conductivity_over_relaxation_time_by_axis_1e18_per_ohm_m_s": {"a": {"300 K": [0.0019, 0.019, 0.19, 1.6], "600 K": [0.0014, 0.014, 0.13, 1.2], "900 K": [0.001, 0.01, 0.1, 0.9]}, "c": {"300 K": [0.018, 0.18, 1.7, 14], "600 K": [0.012, 0.12, 1.2, 9.9], "900 K": [0.0088, 0.088, 0.87, 7.4]}}, "fermi_level_below_the_valence_band_top_eV": {"300 K": [-0.15, -0.09, -0.03, 0.05], "600 K": [-0.36, -0.24, -0.12, 0.02], "900 K": [-0.57, -0.39, -0.21, -0.01]}, "conductivity_mass_in_electron_masses": {"300 K": [3.9, 3.9, 4.0, 4.9], "600 K": [5.8, 5.8, 5.9, 6.9], "900 K": [7.7, 7.7, 7.9, 9.2]}, "seebeck_mass_in_electron_masses": {"300 K": [4.7, 4.7, 4.7, 4.0], "600 K": [3.3, 3.2, 3.2, 2.5], "900 K": [2.3, 2.3, 2.3, 1.8]}, "highest_power_factor_over_relaxation_time_1e10_W_per_m_K2_s": {"300 K": 8.9, "600 K": 8.6, "900 K": 6.9}, "doping_at_that_power_factor_per_cm3": {"300 K": 4e+20, "600 K": 5e+20, "900 K": 5e+20}, "seebeck_coefficient_at_that_power_factor_microvolt_per_K": {"300 K": 181, "600 K": 199, "900 K": 203}, "gap_of_these_bands_eV": 4.82}, "ground_state": {"method": "r²SCAN", "program": "dft", "energy_above_hull_meV_per_atom": 52, "magnetic_order": "none"}, "notes_on_the_results": {"notes": ["The bands are r²SCAN's, corrected by a fit to HSE06's own levels at 34 k-points. Near the edges the fit misses a point that is left out of it by about 1 meV, on average.", "The bands have a gap of 4.82 eV, against a gap of 3.82 eV in r²SCAN with spin–orbit coupling.", "Within 0.3 eV of their top, the valence bands have maxima at Γ (one valley).", "The sums count the calculated bands' states within 1.2 eV of the band edges, with BoltzTraP2's limit on the Fermi function's argument (fd._FD_XMAX) set to 60. For the second set, our script finds the mean squared velocity at each energy in bins of 0.005 meV, on up to eight randomly shifted k-meshes.", "BoltzTraP2 interpolated the bands from 312 k-points that symmetry leaves distinct, and misses further points near the edges by about 1 meV. The crystal's lattice planes lie up to 8.4 Å apart, so each k-point near a band edge was put on a line of 16 across the zone, at right angles to those planes. As a check, the sums were repeated with lines of half as many, and with a Fourier series that is smoother from one line to the next, each time with other random shifts. That changes the given tables of Seebeck coefficients and conductivities by 1% or less, with a coefficient's size taken as at least 86 μV/K and at most 500.", "The remaining notes are on the crystal's structure and ground state.", "Another structure of this formula, one from the Materials Project in space group P-1, lies 36 meV per atom below the crystal."]}, "run_times": {"this_property": ["r²SCAN+SOC single point with band energies, 8 runs (27 atoms, 25 k-points): from 21 s (bands at 4 k-points) to 5.0 min (bands at 67 k-points) on 16 vCPUs, summing to 19 min.", "Gaussian-process model of a hybrid's correction to the bands, 3 runs: 1 to 2 s each on 4 vCPUs (AMD EPYC), summing to 4 s.", "HSE06+SOC single point with band energies, 5 runs (27 atoms, 16 k-points, bands at 6 k-points, light settings): 2.4 to 2.7 min each on 32 vCPUs (AMD EPYC), summing to 13 min.", "BoltzTraP2, band interpolation and Boltzmann transport, 3 runs (27 atoms, 20 bands): from 24 s to 29 s (both of those: 312 irreducible k-points) on 4 vCPUs (AMD EPYC), summing to 80 s.", "BoltzTraP2, band interpolation and search for valleys (27 atoms, 20 bands, 50 irreducible k-points): 3 s on 4 vCPUs (AMD EPYC).", "Together these used 12 vCPU-hours."]}}